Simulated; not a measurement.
{"formula": "C22H20CoN6O10", "space_group": "P-1", "property": "magnetic ordering temperature, exchange couplings and magnons", "method": {"name": "r²SCAN+rVV10 fit to collinear orders' energies, with a classical Monte Carlo", "program": "The DFT code and UppASD 6.0.2", "known_error": "On insulators in our tests, it came within a quarter of the measured ordering temperature for 8 of 17, and was mostly too high."}, "notes": ["These values belong to the calculated collinear order, which may well not be the real one, and another order would have others.", "The couplings are from the energies of collinear orders, with the relaxed crystal held. 14 runs were made, in cells of up to 118 atoms. The k-meshes have 8 to 20 points.", "The model leaves out anisotropy, which can hold a collinear order against a small gain.", "The Curie–Weiss temperature is much rougher than an ordering temperature, and can have the wrong sign where couplings compete.", "A coupling's neighbours are the number of such pairs that an atom of its first site has, on average.", "With the same couplings, quantum spins S would have mean-field and Curie–Weiss temperatures (S + 1)/S times as large as these classical ones.", "The remaining notes are on the crystal's structure and ground state.", "Without a U, the gap in r²SCAN+rVV10 of a compound with moments on an open d shell can be several times too narrow.", "r²SCAN+rVV10 can choose the wrong magnetic order, or give one to a crystal that really has none."], "caution": "Some of these results are doubtful; see the notes after them.", "values": {"curie_temperature_K": null, "mean_field_temperature_K": null, "curie_weiss_temperature_K": -0.13, "model_keeps_the_order": false, "magnon_bandwidth_meV": null, "mean_spins_with_what_they_induce_μB": {"Co": 3.0}, "chief_couplings": [{"pair": "Co–Co", "distance_Å": 4.91, "neighbours": 2, "J_meV": -0.02}, {"pair": "Co–Co", "distance_Å": 6.43, "neighbours": 2, "J_meV": 0.01}, {"pair": "Co–Co", "distance_Å": 6.63, "neighbours": 2, "J_meV": -0.01}]}, "structure": {"cell": {"a": 4.912, "b": 6.427, "c": 18.702, "alpha": 80.95, "beta": 82.6, "gamma": 70.05}, "sites": [["Co", "1a", 0, 0, 0], ["C", "2i", 0.0532, 0.704, 0.1329], ["C", "2i", 0.0635, 0.0785, 0.4984], ["C", "2i", 0.1026, 0.4603, 0.2603], ["C", "2i", 0.1406, 0.6355, 0.2029], ["C", "2i", 0.1155, 0.373, 0.9106], ["C", "2i", 0.187, 0.1208, 0.5589], ["C", "2i", 0.2063, 0.9893, 0.6265], ["C", "2i", 0.2832, 0.9167, 0.1536], ["C", "2i", 0.298, 0.2979, 0.5506], ["C", "2i", 0.3374, 0.0365, 0.68], ["C", "2i", 0.4236, 0.3339, 0.6076], ["O", "2i", 0.0395, 0.6654, 0.7562], ["O", "2i", 0.1648, 0.2692, 0.9734], ["O", "2i", 0.198, 0.4322, 0.3192], ["O", "2i", 0.2039, 0.5333, 0.8834], ["O", "2i", 0.3802, 0.7902, 0.9522], ["N", "2i", 0.1447, 0.8798, 0.1032], ["N", "2i", 0.285, 0.7734, 0.2142], ["N", "2i", 0.4465, 0.2042, 0.6713], ["H", "2i", 0.0817, 0.1833, 0.4475], ["H", "2i", 0.109, 0.6159, 0.8073], ["H", "2i", 0.1233, 0.8509, 0.6381], ["H", "2i", 0.2869, 0.4055, 0.4994], ["H", "2i", 0.3461, 0.6689, 0.9324], ["H", "2i", 0.3867, 0.043, 0.1463], ["H", "2i", 0.3856, 0.7696, 0.2627], ["H", "2i", 0.3569, 0.9345, 0.7324], ["H", "2i", 0.5118, 0.4691, 0.6036], ["H", "2i", 0.5518, 0.7352, 0.9805]], "relaxed_in": "r²SCAN+rVV10", "starting_structure": "a measured one from the Crystallography Open Database"}, "ground_state": {"method": "r²SCAN+rVV10", "program": "dft", "energy_above_hull_meV_per_atom": 177, "magnetic_order": "ferromagnetic", "kind_of_order_is_decided_in_this_method": false}, "notes_on_the_results": {"notes": ["They are fitted to E = −Σ J e·e over pairs of unit vectors, so a positive J favours parallel spins. There are 4 couplings, out to 18.7 Å, which take in those of longer bonds. Of the couplings, 1 is too small to tell from none, and taken as none. The fit has no separate term for one bond within that reach, at 9.33 Å, so its coupling is either missing or taken in by others. The fit misses the energies by 0.00 meV per spin, where those energies span 0.05 meV per spin.", "All of one atom's couplings add up to: Co −0.04 meV.", "Cooled in UppASD, the model ends in a spiral or canted state, 0.05 meV per spin below this order. In that state the Co–Co pairs at 4.91 Å that are parallel in this order have a mean cosine of −1.00, and the Co–Co pairs at 6.63 Å that are parallel in this order have a mean cosine of −1.00.", "In a classical Monte Carlo (UppASD) the cooled state orders at 0.11 K, against 0.24 K in mean field. Since that state isn't the collinear order that was calculated, neither of its temperatures is given as a value. In one direction its order has next to no stiffness, since its layers or chains are hardly coupled or since couplings cancel, and a lone layer or chain of such spins never quite orders. So the Monte Carlo's figure is only an estimate: the temperature at which the order spreads across the finite sample that was simulated, or across one of its layers. Whether and where the real crystal orders would depend on its anisotropy and on quantum fluctuations, which are left out.", "The remaining notes are on the crystal's structure and ground state.", "Its volume ends 7% smaller than in the measured structure from which it began. The calculation leaves out thermal and zero-point expansion.", "The magnetic order is undecided, since the lowest states are too close to rank with confidence.", "The magnetic order is in doubt, since the runs that ranked the orders may have filled the orbitals differently."]}, "run_times": {"this_property": ["r²SCAN+rVV10 single point, 14 runs (118 atoms, spin-polarised): from 24 s (8 k-points) to 65 s (12 k-points) on 16 vCPUs, summing to 10 min.", "UppASD, classical Heisenberg Monte Carlo temperature scan with the model's ground state (1 spin and 3 couplings per cell, supercells of some thousands of spins): 33 s on 16 vCPUs (AMD EPYC).", "Together these used 2.8 vCPU-hours."]}}